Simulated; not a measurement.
{"step": "Rh(CH2CHCHCH2)(Cp)* + O* → Rh(CH2CHCCH2)(Cp)* + OH*", "abbreviations": {"Cp": "cyclopentadienyl, C5H5"}, "face": "Rh(111)", "about": "Part of a network of reactions for the thermal atomic layer deposition of Rh on itself. The slab was cut from the crystal at rev-vdW-DF2's lattice (a = 3.811 Å), and is 6.6 Å thick, with its lowest 50% of atoms held. In rev-vdW-DF2's tests of this slab with Cl, CO and an adatom, a finer k-mesh than the energies' moved an energy of adsorption by up to 0.01 eV (0.6%), a wider cell (where the site was the same) by 0.04 eV (2.1%), and more held layers by 0.06 eV (3.0%), where the percentages are of those energies' mean size. The clean slab has no moment in rev-vdW-DF2, but r²SCAN+rVV10 has a magnetic state that is 3 meV an atom lower, which isn't used.", "method": "Plane-wave PAW DFT in our DFT code. rev-vdW-DF2 made the structures and vibrations, from starts that learned potentials proposed, and r²SCAN+rVV10, optB88-vdW and RPBE are single points on those structures. optB88-vdW is close kin to rev-vdW-DF2, so their agreement shows little, and RPBE has no dispersion, so it binds large fragments too weakly. A star marks what is adsorbed. Each fragment is alone in its cell on a clean face, where a film that grows is crowded and rough. Energies are electronic, with no zero-point energy unless they say so. The slab is Rh100, with its lowest 50 atoms held, in a cell of 1.57 nm² by 25 Å, with a dipole correction. Its k-mesh is 2×2 shifted for structures and 3×3 for energies, which are extrapolated from a Gaussian smearing of 0.2 eV. Each energy had a search for lower electronic states. rev-vdW-DF2's also tested for a magnet, and the other methods have spin only where it found one. Wavenumbers are with the slab held still, so by the reduced mass the stretch of a bond to one of its atoms is too low, by up to about half where that atom is much the lighter. Reactants and products are each at their lowest found, and apart, from runs that aren't among those timed here. For a metal complex that any cycle doses, a whole silane, H2, O2, O3 and N2O, that is only among the forms in which it lands from the gas. Atoms count as bonded within 1.22 times the sum of their covalent radii plus 0.1 Å, and hollows of different stacking aren't told apart.", "search": "The learned potential PET-MAD began 18 scans and 40 guesses with the bonds half made, and refined the lowest, which it also tried at 24 other places. Another learned potential climbed from 32 copies of the lowest tops. DFT tried 4 of the lowest paths, and a lower one may exist. Moves between sites and conformers are taken to be faster than the step. One calculator jumped between all these structures, which is the likely cause of any warning on its trajectory's energy.", "known_errors": ["Against 15 barriers of small molecules on Ru, Rh, Ir and NiAl, derived from measurements (three are those of functionals that match molecular beams, one of them RPBE), the mean absolute error was 0.41 eV (46% of the mean size) in rev-vdW-DF2, 0.50 (55%) in r²SCAN+rVV10, 0.35 (39%) in optB88-vdW and 0.16 (18%) in RPBE. On average rev-vdW-DF2 put the 7 from the gas 0.56 eV (77%) too low, the 5 splittings on the surface 0.29 eV (31%) too low and the 3 recombinations 0.28 eV (22%) too high. In rev-vdW-DF2, 29 differences between them of over 0.2 eV (0.87 on average) were 58% off, and 86% had the right sign. So rev-vdW-DF2 missed our pass mark (0.2 eV and 25%, with differences under 50% off and 85% right in sign). RPBE met it. Trends between faces are barely tested. No measured case had a halogen, a precursor or a large ligand, or was on Mo or a silicide.", "In all 26 whole reactions that were checked against tabulated enthalpies (of metal halides, carbonyls and RuO₄), all four methods put the way from the gaseous precursor to the film too far uphill, by a mean 1.6 to 1.9 eV a molecule (47% to 57% of the mean size). Their spread doesn't show this error, and how it's shared among the steps is unknown.", "A random 162 steps were searched again on PET-MAD alone, about three times as hard and from another seed. In rev-vdW-DF2 its top was over 0.1 eV lower (about 14% of a typical barrier) in 24, and that much higher in 11. Only 10 of the lower ones were converged saddles that lead to the products, and those were at most 0.5 eV lower.", "As a test of the program alone, VASP made r²SCAN+rVV10 single points on the same structures for 1099 steps of smaller fragments without spin. Its barriers differed from our DFT code's by a mean 0.004 eV (0.6% of their mean size), and by at most 0.03."], "outcome": "The top is a saddle that was converged on DFT's forces, with a negative curvature along its mode. DFT relaxations from its two sides gave the structures before and after it. Those could stop at 0.05 eV/Å, so either may be a shelf and no true minimum.", "top_above_the_reactants_eV": {"rev-vdW-DF2": 1.57, "r²SCAN+rVV10": 1.71, "optB88-vdW": 1.59, "RPBE": 1.78, "range": "0.21 eV, 13% of their mean size (0.14 eV without RPBE)"}, "reaction_energy_eV": {"rev-vdW-DF2": -0.34, "r²SCAN+rVV10": -0.35, "optB88-vdW": -0.33, "RPBE": -0.32, "range": "0.03 eV, 9% of their mean size (0.02 eV without RPBE)", "signs": "agree"}, "rates": {"about": "By transition-state theory, at kT/h over the highest in free energy of the top and the two sides, with no tunnelling, diffusion or count of equivalent paths. Where two fragments meet, a constant is per site, and is to be multiplied by both coverages. The adsorbate's atoms vibrate harmonically on a rigid slab, with imaginary modes and those under 50 cm⁻¹ raised to that, which understates the entropy of what is loosely bound.", "°C": [200, 300, 400], "forward": {"rev-vdW-DF2_zero_point_change_to_the_top_eV": -0.19, "rev-vdW-DF2_prefactor_over_the_top_at_300_°C_per_s": "1.4e+12", "log10_rate_constant_per_s": {"rev-vdW-DF2": [-2.5, 0.1, 1.9], "r²SCAN+rVV10": [-4.0, -1.2, 0.9], "optB88-vdW": [-2.7, -0.1, 1.8], "RPBE": [-4.8, -1.8, 0.3], "range": [2.3, 1.9, 1.6], "range_without_RPBE": [1.5, 1.3, 1.0]}}, "backward": {"rev-vdW-DF2_zero_point_change_to_the_top_eV": -0.18, "rev-vdW-DF2_prefactor_over_the_top_at_300_°C_per_s": "8.3e+11", "log10_rate_constant_per_s": {"rev-vdW-DF2": [-6.5, -3.3, -1.0], "r²SCAN+rVV10": [-8.1, -4.6, -2.1], "optB88-vdW": [-6.7, -3.4, -1.1], "RPBE": [-8.6, -5.1, -2.5], "range": [2.1, 1.8, 1.5], "range_without_RPBE": [1.6, 1.3, 1.1]}}}, "in_rev-vdW-DF2": {"apart": {"Rh(CH2CHCHCH2)(Cp)*": "Rh to 3 Rh; C to 1 Rh (×5)", "O*": "O to 3 Rh", "Rh(CH2CHCCH2)(Cp)*": "Rh to 3 Rh; C to 1 Rh (×3); C to 2 Rh", "OH*": "O to 3 Rh"}, "along_the_path": {"before": {"eV_against_the_top_on_the_structures_mesh": -1.29, "parting_C5–H6_Å": 1.1, "forming_H6–O22_Å": 3.17, "bonded": "Rh to 4 Rh; C to 1 Rh (×4); O to 3 Rh"}, "top": {"eV_against_the_top_on_the_structures_mesh": 0.0, "parting_C5–H6_Å": 1.36, "forming_H6–O22_Å": 1.31, "bonded": "Rh to 4 Rh; C to 1 Rh (×5); O to 2 Rh"}, "after": {"eV_against_the_top_on_the_structures_mesh": -0.71, "parting_C5–H6_Å": 2.27, "forming_H6–O22_Å": 0.98, "bonded": "Rh to 3 Rh; C to 1 Rh (×5); O to 2 Rh"}}, "at_the_top": {"bonds_to_the_slab_Å": {"Rh1–Rh(s)": [2.48, 2.54, 2.8, 2.94], "C5–Rh(s)": [2.32], "C14–Rh(s)": [2.18], "C16–Rh(s)": [2.12], "C18–Rh(s)": [2.19], "C20–Rh(s)": [2.21], "O22–Rh(s)": [2.02, 2.02]}, "own_bonds_Å": {"Rh1–C2": 2.19, "Rh1–C5": 2.15, "C2–C5": 1.44, "C5–H6": 1.36, "Rh1–C7": 2.17, "C5–C7": 1.46, "Rh1–C9": 2.27, "C7–C9": 1.41, "Rh1–C12": 2.16, "C12–C14": 1.49, "C14–C16": 1.48, "C16–C18": 1.47, "C12–C20": 1.49, "C18–C20": 1.44}, "bader_charge_e": -0.66, "bader_charges_e": {"Rh1": 0.34, "C2": -0.1, "C5": -0.28, "C7": -0.07, "C9": -0.11, "C12": -0.09, "C14": -0.08, "C16": -0.09, "C18": -0.1, "C20": -0.07, "O22": -0.83}, "work_function_eV": {"clean": 5.42, "with_it": 4.61}, "d_band_centre_of_the_bonded_atoms_when_clean_eV": -1.77, "largest_move_of_a_slab_atom_Å": 0.32, "wavenumbers_cm-1": "1461i 69 83 104 126 145 150 166 178 202 243 303 306 312 324 334 361 377 422 469 510 548 564 608 674 698 733 744 760 793 809 849 888 895 897 899 912 920 929 968 1001 1023 1024 1043 1102 1151 1188 1199 1218 1239 1285 1308 1319 1355 1427 1456 2929 2955 2990 2994 3010 3035 3039 3053 3085 3122", "structure_Å": "Rh1 0.00 0.00 2.00; C2 1.21 1.57 2.94; H3 2.15 1.84 2.44; H4 1.32 1.32 4.01; C5 -0.02 2.11 2.43; H6 -0.06 3.38 1.97; C7 -1.22 1.49 2.99; H8 -2.19 1.78 2.55; C9 -1.17 0.42 3.90; H10 -2.09 -0.13 4.11; H11 -0.40 0.34 4.66; C12 1.03 -1.72 2.78; H13 0.90 -1.45 3.85; C14 0.32 -2.95 2.34; H15 -0.64 -3.21 2.79; C16 1.32 -4.02 2.10; H17 1.19 -5.00 2.57; C18 2.64 -3.35 2.15; H19 3.57 -3.90 2.37; C20 2.46 -1.95 2.40; H21 3.26 -1.31 2.77; O22 -0.07 4.64 1.60; Rh(s) 1.38 0.01 -0.06; Rh(s) -0.07 2.26 0.12; Rh(s) -1.49 0.01 -0.06; Rh(s) -0.09 -2.24 0.31; Rh(s) 1.26 -4.60 0.07; Rh(s) 2.69 -2.28 0.23; Rh(s) -1.40 4.71 0.09; Rh(s) 1.28 4.71 0.09"}}, "notes": ["Whatever has over nine atoms other than H is in a wider cell than the rest. Each energy is taken against its own cell's clean slab."], "notes_on_the_results": {"doubts": ["Rh(CH2CHCHCH2)(Cp)* has a ring that lies on the slab, and holds its Rh by only one carbon, so it's well on the way to splitting."]}, "run_times": ["a search for a fragment's poses with the learned potential PET-MAD (121 atoms): 1,165 s on 16 vCPUs (AMD EPYC).", "a search for a step's saddles with the learned potential PET-MAD (122 atoms): 2,910 s on 16 vCPUs (Intel Xeon).", "rev-vdW-DF2 search for a saddle and its ends in our DFT code, with the learned potential PET-MAD choosing the steps, 2 runs (122 atoms): 1,065 to 4,211 s each on 16 vCPUs (AMD EPYC, Intel Xeon).", "rev-vdW-DF2 relaxation of a slab in our DFT code (100 atoms): 59 s on 16 vCPUs (AMD EPYC).", "rev-vdW-DF2 single point on a slab in our DFT code, with a search for lower electronic states, 3 runs (100 to 122 atoms): 37 to 2,180 s each on 16 vCPUs (AMD EPYC, Intel Xeon).", "r²SCAN+rVV10 single point on a slab in our DFT code, with a search for lower electronic states, 2 runs (100 to 122 atoms): 352 to 644 s each on 16 vCPUs (AMD EPYC, Intel Xeon).", "optB88-vdW single point on a slab in our DFT code, with a search for lower electronic states, 2 runs (100 to 122 atoms): 75 to 165 s each on 16 vCPUs (AMD EPYC).", "RPBE single point on a slab in our DFT code, with a search for lower electronic states, 2 runs (100 to 122 atoms): 57 to 171 s each on 16 vCPUs (AMD EPYC, Intel Xeon).", "searches for saddles and their ends with a learned potential, and not DFT (122 atoms): 23 s on one shared H100.", "rev-vdW-DF2 force constants of an adsorbate by finite differences in our DFT code, 4 runs (122 atoms): 1,002 to 1,376 s each on 16 vCPUs (AMD EPYC)."]}